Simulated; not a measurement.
{"formula": "Gd5Si3", "space_group": "P6_3/mcm", "property": "a calculation that gave no result", "of": "relaxed structure and ground state", "method": {"name": "r²SCAN", "program": "ABINIT 10.8.3", "in_general": "The crystal is relaxed with density functional theory in ABINIT, a plane-wave PAW code, using r²SCAN, a meta-GGA functional, with spin. DFT starts from a learned potential's guess (PET-MAD or PET-OMat) where that lies near the starting structure, and from the starting structure too where the guess goes far. A few collinear magnetic orders are tried wherever a moment survives, and the relaxation keeps the starting symmetry unless such an order lowers it. All this is at 0 K, for perfectly ordered crystals, without zero-point energy, spin–orbit coupling, a Hubbard U or long-range dispersion forces. ABINIT's PAW files are the JTH set, which was made with PBE."}, "notes": ["Its times may leave out other runs that it had begun."], "structure": {"relaxed_in": null, "starting_structure": "a measured one from the Crystallography Open Database", "before_relaxation": {"space_group": "P6_3/mcm", "cell": {"a": 8.513, "c": 6.421}, "sites": [["Gd", "4d", "1/3", "2/3", 0], ["Gd", "6g", 0.2424, 0, 0.25], ["Si", "6g", 0.6044, 0, 0.25]]}}, "notes_on_the_results": {"notes": ["It was stopped before it finished."]}, "run_times": {"this_calculation": ["ABINIT, r²SCAN single point, 16 runs (16 atoms, spin-polarised): from 91 min to 6.6 h (both of those: 80 k-points, light settings) on 16 vCPUs, summing to 62 h.", "The learned potential PET-OMat, finite-difference Hessian to precondition DFT's relaxation (16 atoms): 12 s on 4 vCPUs (AMD EPYC).", "ABINIT, r²SCAN relaxation (16 atoms, 80 k-points, spin-polarised, 4 steps): 5.7 h on 16 vCPUs (Intel Xeon).", "ABINIT, r²SCAN single point, unfinished, 25 runs (spin-polarised, light settings): from 8.0 h (16 atoms, 96 k-points) to 8.0 h (16 atoms, 80 k-points) on 16 vCPUs, summing to 200 h.", "Together these used 4291 vCPU-hours."]}}